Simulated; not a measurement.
{"title": "Diffusion of Hf through Ru, by vacancies", "series": ["Guests in Ru, on the host's site", "Hf in elemental metals, on the host's site"], "method": "Plane-wave PAW DFT in our DFT code, in a neutral periodic cell of the ideal crystal, of fixed size, at 0 K, with no zero-point energy or spin–orbit coupling. The learned potential PET-OMat-S 1.0 proposed starting structures, and gives none of the values. r²SCAN relaxed them with quicker settings: a 3×3×2 k-mesh, a smearing of 0.2 eV, coarser grids, larger cores for a host's late metals, and plane waves that fade out around 390 eV. r²SCAN's energies are single points at those structures, on a 6×6×5 mesh (interpolated from a coarser one) with that cutoff at 450 eV and a search for lower electronic and magnetic states, and are extrapolated from a smearing of 0.1 eV to none. PBEsol, RPBE and optB86b-vdW gave single points on the coarse mesh, with spin only where r²SCAN has moments and with those structures stretched to each one's own lattice, and take r²SCAN's correction for the mesh.", "search": "The potential found 7 forms and tried 34 paths between them. r²SCAN then made 8 relaxations, screened the saddles that could matter by single points, and made 8 climbing-image elastic bands, from bent starts. No saddle's vibrations were calculated. The search allows one vacancy, within 4.8 Å of the guest, and at most one host atom on a wrong site, so it leaves out clusters of vacancies. This is diffusion through the perfect lattice, while in a real film grain boundaries are often much faster.", "definitions": "The migration barrier is the highest saddle of the lowest path found on which the guest can travel without end, over the defect's lowest form. The pair has to travel as a whole, so the vacancy must also get round the guest, or leave it and come back. A binding energy is positive where the two attract. The activation energies are the highest saddle over the lone guest on its site, with and without the cost of making the vacancy, and hold at low temperature while few guests are paired. But where a vacancy costs less than the binding energy, most guests on these sites are paired in equilibrium, so the one with equilibrium vacancies counts from the pair, and equals the migration barrier. Clusters aren't allowed for. A guest that prefers another sort of site has to pay that difference too. A removed host atom joins the host. A relaxation volume is by how much the defect would swell the crystal at a fixed shape (which the bulk modulus also assumes), and directions are on the conventional cell's three axes.", "known_errors": "Against measurements, the main method's activation energies were 7% off on average (0.23 eV, and at worst 32% too low, for Pt in Pt) for self-diffusion in 9 metals, and 6% off on average (0.22 eV, and at worst 17% too high, for Al in Zr) for 14 solutes in Ni, W, Ti and Zr. Differences between guests in one host were off by 0.28 eV, which is 74% of their mean size, and 10 of the 11 over 0.3 eV had the right sign. That misses our mark for the differences. The barrier wasn't checked apart from the other terms. In tests, a final mesh 1.6 times as dense moved 9 barriers by 0.01 eV on average (0.4% of their size, and 0.03 eV at most), and 21 vacancies' formation energies by 0.03 eV on average (1.4% of their size, and 0.13 eV at most). Cells of twice the size moved 14 barriers by 0.09 eV on average (3.0% of their size, and 0.39 eV at most), and 12 vacancies' formation energies by 0.07 eV on average (2.3% of their size, and 0.29 eV at most). VASP in our DFT code's place moved 7 barriers by 0.01 eV on average (0.3% of their size, and 0.02 eV at most), and 4 vacancies' formation energies by 0.01 eV on average (0.3% of their size, and 0.02 eV at most). The search can miss a lower path or form. Of 53 routes that a test searched again, twice as hard and with other potentials, 4 ended with a saddle or a resting form over 0.1 eV lower, and 2 with one that much higher, by up to 23% of the barrier. Binding energies are less sure in proportion. The denser mesh moved 7 of them by 0.03 eV on average (9% of their size, and 0.06 eV at most), and the larger cells moved 10 by 0.04 eV (10%, and 0.14 eV at most).", "host": {"name": "Ru", "structure": "hexagonal close-packed", "space_group": "P6_3/mmc (194)", "r²SCAN lattice constants, Å": [2.704, 2.704, 4.263], "r²SCAN bulk modulus, GPa": 338, "supercell": "96 sites, at least 10.82 Å from their images"}, "values": {"migration barrier, eV": {"r²SCAN": 2.28, "PBEsol": 2.36, "RPBE": 2.09, "optB86b-vdW": 2.22}, "vacancy's formation energy, eV": {"r²SCAN": 2.82, "PBEsol": 3.04, "RPBE": 2.65, "optB86b-vdW": 2.93}, "activation energy with equilibrium vacancies, eV": {"r²SCAN": 4.75, "PBEsol": 5.02, "RPBE": 4.39, "optB86b-vdW": 4.79}, "binding energy of the lowest pair, eV": {"r²SCAN": 0.35, "PBEsol": 0.38, "RPBE": 0.35, "optB86b-vdW": 0.36}, "activation energy at a fixed concentration of vacancies, eV": {"r²SCAN": 1.93, "PBEsol": 1.97, "RPBE": 1.74, "optB86b-vdW": 1.86}, "r²SCAN binding energy of a pair 4.68 Å apart, partly with the quicker settings, eV": 0.0, "the path's highest hop that moves the guest": {"in which": "the guest moves 2.2 Å", "its top over the lowest pair, eV": {"r²SCAN": 0.65, "PBEsol": 0.64, "RPBE": 0.59, "optB86b-vdW": 0.63}}, "directions": "That barrier is for travel in all three dimensions.", "agreement": "r²SCAN, PBEsol, RPBE and optB86b-vdW put the migration barrier from 2.09 to 2.36 eV, a spread of 12% of r²SCAN's value."}, "rates": {"about": "Each is log₁₀ of a rate in s⁻¹, as ν exp(−E/kT) with that functional's energy. ν is 4.2 THz, the frequency in a sine-shaped well of the limiting hop's r²SCAN height, length and mass. That leaves out the entropy and the number of equivalent hops, which can add two or more decades, and an error of 0.1 eV is 0.75 decades at 400 °C.", "one pair's passages over the highest saddle": {"100 °C": {"r²SCAN": -18.1, "PBEsol": -19.2, "RPBE": -15.6, "optB86b-vdW": -17.3}, "400 °C": {"r²SCAN": -4.4, "PBEsol": -5.0, "RPBE": -3.0, "optB86b-vdW": -4.0}, "800 °C": {"r²SCAN": 1.9, "PBEsol": 1.6, "RPBE": 2.8, "optB86b-vdW": 2.2}}, "one guest atom's, with equilibrium vacancies": {"100 °C": {"r²SCAN": -51.5, "PBEsol": -55.1, "RPBE": -46.6, "optB86b-vdW": -52.1}, "400 °C": {"r²SCAN": -22.9, "PBEsol": -24.9, "RPBE": -20.2, "optB86b-vdW": -23.3}, "800 °C": {"r²SCAN": -9.7, "PBEsol": -10.9, "RPBE": -8.0, "optB86b-vdW": -9.9}}}, "the lowest form, in r²SCAN": {"form": "The guest is on a site of Ru, 0.22 Å from its centre. Empty site: Ru (2.4 Å from the guest).", "guest's nearest atoms' distances, Å": {"Ru": [2.64, 2.64, 2.68, 2.68, 2.76, 2.76, 2.78, 2.84, 2.84, 2.85, 2.85]}, "guest's Bader charge, e": 1.63, "guest's Bader volume, Å³": 12.2, "guest's moment, μB": 0.0, "relaxation volume, Å³": 1.8, "atoms around the guest (x y z from it, Å)": "Ru -0.13 1.69 2.02; Ru -1.53 -0.73 2.03; Ru 1.29 -2.33 -0.21; Ru 2.67 0.05 -0.21; Ru -1.47 -2.33 -0.18; Ru 1.28 2.44 -0.18; Ru 1.27 -0.74 -2.36; Ru -1.46 -0.73 -2.32; Ru -0.10 1.63 -2.32; Ru -2.84 0.06 -0.18; Ru -1.48 2.43 -0.19"}, "the highest saddle, in r²SCAN": {"on a hop in which": "an atom of Ru moves 2.52 Å", "that atom's nearest atoms' distances, Å": {"Ru": [2.44, 2.45, 2.45, 2.47, 2.93, 2.97, 2.99, 3.0]}, "guest's nearest atoms' distances, Å": {"Ru": [2.66, 2.66, 2.68, 2.7, 2.71, 2.72, 2.77, 2.8, 2.83, 2.83, 2.9, 3.38]}, "guest's Bader charge, e": 1.62, "guest's Bader volume, Å³": 11.9, "guest's moment, μB": 0.0, "relaxation volume, Å³": 4.3, "atoms around the guest (x y z from it, Å)": "Ru 1.07 -0.85 -2.29; Ru 1.21 -0.83 2.22; Ru 1.21 -2.39 -0.02; Ru -0.18 1.59 2.18; Ru 1.18 2.44 0.00; Ru -0.20 1.61 -2.18; Ru -1.55 -0.79 2.16; Ru -1.59 -0.78 -2.17; Ru -1.54 -2.37 0.00; Ru -1.57 2.36 0.01; Ru -2.90 0.00 0.00; Ru 3.17 -0.43 -1.09"}, "path": {"about": "Energies here are r²SCAN's with the quicker settings, over form A, which is the lowest with the final ones. These hops can be repeated without end, and each round advances the guest by 2.13 Å along [0 0 1] on average.", "forms": {"A": {"energy, eV": 0.0, "form": "The guest is on a site of Ru, 0.22 Å from its centre. Empty site: Ru (2.4 Å from the guest)."}, "B": {"energy, eV": 0.3, "form": "The guest is on a site of Ru, 0.01 Å from its centre. Empty site: Ru (4.6 Å from the guest)."}, "C": {"energy, eV": 0.1, "form": "The guest is on a site of Ru, 0.19 Å from its centre. Empty site: Ru (2.5 Å from the guest)."}}, "hops": [{"from": "A", "to": "B", "in which": "an atom of Ru moves 2.63 Å", "top, eV": 2.29}, {"from": "B", "to": "C", "in which": "an atom of Ru moves 2.52 Å", "top, eV": 2.42}, {"from": "C", "to": "B", "in which": "an atom of Ru moves 2.52 Å", "top, eV": 2.42}, {"from": "B", "to": "A", "in which": "an atom of Ru moves 2.63 Å", "top, eV": 2.29}, {"from": "A", "to": "A", "in which": "the guest moves 2.2 Å", "top, eV": 0.67}]}, "run_times": ["r²SCAN relaxation of the perfect supercell, in our DFT code (96 atoms): 94 s on 16 vCPUs (AMD EPYC).", "r²SCAN single points at the full cutoff, on the fine mesh with a search for lower electronic states, and on the coarse mesh, in our DFT code, 9 runs (95 to 96 atoms): 882 to 2,644 s each on 16 vCPUs (AMD EPYC, Intel Xeon).", "single points in PBEsol, RPBE, optB86b-vdW, in our DFT code, 4 runs (95 to 96 atoms): 179 to 3,194 s each on 8 vCPUs (AMD EPYC).", "relaxations of a reference crystal or molecule in each functional, in our DFT code, 4 runs (2 atoms): 6 to 24 s each on 8 vCPUs (AMD EPYC).", "a search for forms and paths with the learned potential PET-OMat-S 1.0, which only proposes structures (95 atoms): 186 s on 8 vCPUs (AMD EPYC).", "a stretch of the search for the lowest path, which is many r²SCAN relaxations and elastic bands, in our DFT code (95 atoms): 2,648 s on 16 vCPUs (AMD EPYC).", "a search for single sites' forms with the learned potential PET-OMat-S 1.0, which only proposes structures, 2 runs (95 to 96 atoms): 30 to 113 s each on 4 vCPUs (AMD EPYC, Intel Xeon).", "r²SCAN relaxations of one site, in our DFT code, 2 runs (95 to 96 atoms): 80 to 163 s each on 8 vCPUs (AMD EPYC)."]}